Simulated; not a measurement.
{"material": "amorphous Hf₆₀Al₃₅Ta₅ oxide", "family": "amorphous high-κ oxides", "design": {"base": "Hf", "second": "Al", "second_percent": 35, "third": "Ta", "third_percent": 5, "fourth": null, "fourth_percent": 0, "nitrogen": 0}, "nominal_atomic_percent": {"Al": 12.28, "Hf": 21.05, "O": 64.91, "Ta": 1.75}, "method": "The learned potential PET-MAD-S 1.6 cooled 6 melts of about 100 atoms (starting temperature 4100 to 4400 K) at 91 to 97 K/ps, with its pressure corrected to DFT's, to 45% of their starting temperature, and then to 300 K in a few ps. r²SCAN+rVV10 then relaxed each glass's atoms and volume at 0 K. Springs kept the hot anions from pairing. So fast a quench leaves more disorder than a real glass has, and the composition may really crystallise or unmix. VASP then calculated the cells in r²SCAN+rVV10 at one k-point, without spin. A cell counts as relaxed if no force is over 0.15 eV/Å. A learned potential proposes how the ions follow a strain or a field, and directions in which it slides are pinned. That can leave one cell's modulus a fifth too high. The moduli are Voigt's averages, an upper bound. Neighbours are counted within 1.32 times the cation's usual distance to its three nearest anions, and their means are over the cations. The mean bond length averages each kind of bond's median. The formation energy is from the elements' crystals and molecules, whose runs had their own cutoff and k-meshes, with no correction. The electrons' responses are plain r²SCAN's. The spectrum is of independent electrons on a finer mesh, with the empty bands raised by HSE06's shift. Tauc's line is fitted where α is 30,000 to 200,000 per cm, and no gap is given where it ends well below the cells' lowest transitions. The index is at 633 nm, from ε∞ in a finite field, with that spectrum's dispersion.", "check_against_measurements": {"summary": "Against measurements on dense films and bulk glasses of oxides and oxynitrides, this method's mean error, and its root-mean-square error in a change, were: density 1% low and 5% (45 cases); Young's modulus 18% low and 21% (29 cases); index 1% high and 3% (34 cases); dielectric constant κ 3% low and 37% (76 cases); Tauc gap 13% low and 23% (31 cases, and 1 with no value). Over amorphous materials of all sorts, they were 1% high and 2% for 50 bond lengths, and 1% high and 13% for 53 coordination numbers. No formation energy or thermal conductivity was compared.", "properties": {"density": {"bar": "met", "least_change_taken_as_resolved": "12%"}, "Young's modulus": {"bar": "missed, with an error in a change of 21% (23% among films), against a bar of 11% and 64% for predicting no change", "least_change_taken_as_resolved": "26%"}, "refractive index": {"bar": "missed, with an error in a change of 4.1% among films, against a bar of 3.5% and 19% for predicting no change", "least_change_taken_as_resolved": "7%"}, "dielectric constant κ": {"bar": "missed, with an error in a change of 37% (45% among films), against a bar of 15% and 90% for predicting no change", "least_change_taken_as_resolved": "57%"}, "Tauc gap": {"bar": "missed, with an error in a change of 23%, against a bar of 9% and 39% for predicting no change", "least_change_taken_as_resolved": "26%"}, "mean bond length": {"bar": "missed, with an error in a change of 2.7% among films, against a bar of 2% and 22% for predicting no change", "least_change_taken_as_resolved": "4%"}, "mean coordination number": {"bar": "missed, with an error in a change of 13% (15% among films), against a bar of 10% and 69% for predicting no change", "least_change_taken_as_resolved": "17%"}}}, "density_g_per_cm3": {"mean": 7.764, "standard_error": 0.066, "cells": 6}, "youngs_modulus_gpa": {"mean": 155.468, "standard_error": 9.204, "cells": 6}, "refractive_index": {"mean": 1.993, "standard_error": 0.009, "cells": 4}, "static_dielectric_constant": {"mean": 17.072, "standard_error": 1.279, "cells": 4}, "tauc_gap_ev": {"mean": 5.311, "standard_error": 0.06, "cells": 4}, "mean_coordination": {"mean": 5.781, "standard_error": 0.058, "cells": 6}, "mean_bond_length_angstrom": {"mean": 2.019, "standard_error": 0.006, "cells": 6}, "formation_energy_ev_per_atom": {"mean": -3.53, "standard_error": 0.005, "cells": 6}, "reuss_lower_bound_on_youngs_modulus_gpa": 140.32, "neighbours": {"Al": {"O": {"number": 4.658, "median_distance_angstrom": 1.81}}, "Hf": {"O": {"number": 6.405, "median_distance_angstrom": 2.11}}, "O": {"Al": {"number": 0.874, "median_distance_angstrom": 1.81}, "Hf": {"number": 2.075, "median_distance_angstrom": 2.11}, "Ta": {"number": 0.172, "median_distance_angstrom": 1.994}}, "Ta": {"O": {"number": 6.091, "median_distance_angstrom": 1.994}}}, "spectrum": {"note": "Near and below the gap it includes the defect states that so fast a quench leaves.", "photon_energy_ev": [4.3, 4.8, 5.3, 5.8, 6.3, 6.8, 7.3, 7.8, 8.3], "epsilon_2": [0.0, 0.001, 0.047, 0.24, 0.821, 1.683, 2.724, 3.807, 4.313]}, "notes_on_the_results": {"remarks": ["HSE06's highest filled and lowest empty levels at Γ, which may be a defect's, lie 5.32, 4.75, 5.45, 5.08 eV apart in the cells. It puts the six levels on each side of the gap 1.12 eV further apart, on average, than r²SCAN does.", "Tauc's line is fitted to the cells' mean r²SCAN spectrum of independent electrons, raised by that much, where α is 30,000 to 200,000 cm⁻¹. α first reaches 10,000 cm⁻¹ at 5.45 eV and 100,000 cm⁻¹ at 6.30 eV.", "The cells' own indices are 1.971, 2.006, 2.011, 1.985, and those cells' mean density is 7.777 g/cm³."]}, "run_times": ["melt and quench on the learned potential PET-MAD-S 1.6 (with VASP's single points, to correct its pressure), 6 runs (99 to 100 atoms): 5,852 to 9,553 s each on 4 vCPUs (AMD EPYC).", "r²SCAN+rVV10 relaxation in VASP, 6 runs (99 to 100 atoms): 252 to 929 s each on 16 vCPUs (AMD EPYC, Intel Xeon).", "r²SCAN response to a field in VASP, 4 runs (99 to 100 atoms): 1,087 to 1,509 s each on 16 vCPUs (AMD EPYC).", "r²SCAN+rVV10 force constants in VASP, 4 runs (99 to 100 atoms): 547 to 1,237 s each on 16 vCPUs (AMD EPYC).", "r²SCAN+rVV10 elastic constants in VASP, 6 runs (99 to 100 atoms): 857 to 1,570 s each on 16 vCPUs (AMD EPYC, Intel Xeon).", "HSE06 levels in VASP, 4 runs (99 to 100 atoms): 176 to 201 s each on 16 vCPUs (AMD EPYC, Intel Xeon).", "r²SCAN optical spectrum in VASP, 4 runs (99 to 100 atoms): 513 to 966 s each on 16 vCPUs (AMD EPYC)."]}